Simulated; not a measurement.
{"formula": "K2HgUI6", "space_group": "R3", "property": "magnetic ground state among collinear orders", "method": {"name": "r²SCAN+U (U = 1 eV on uranium)", "program": "dft", "known_error": "On oxides and halides of Ce and uranium we have tested it on only two measured magnets, which are too few to give its error."}, "notes": ["The moments are spins alone, and a site's is that within a sphere whose radius is about 0.4 of its atom's shortest bond.", "A label such as I1 counts that element's sites, in the structure's order.", "The values with spin–orbit coupling rest on a further run, with no atom moved and the spins started along c. All the others leave it out. A small change in an actinide's spin doesn't show that the coupling matters little.", "The moments on uranium are the spins alone, without the orbital moment, which opposes the spin and is usually as large or larger. The real moments on uranium, and their order, may be quite different, or they may vanish.", "In our tests on UO₂, CeO₂ and CeF₃, the gap in r²SCAN+U was about 1 to 3 eV too narrow (against the measured gaps in Chen and Kaltsoyannis, J. Phys. Chem. C 126, 11426, 2022; Lukens et al., Chemical Science, 2023; and Itoh et al., Journal of Luminescence, 2009).", "With spin–orbit coupling a gap in r²SCAN+U is usually too narrow, so it needn't be nearer the real one than the gap without."], "caution": "Some of these results are doubtful; see the notes after them.", "structure": {"cell": {"a": 8.567, "c": 24.279}, "sites": [["K", "3a", 0, 0, 0], ["K", "3a", 0, 0, 0.4764], ["Hg", "3a", 0, 0, 0.161], ["U", "3a", 0, 0, 0.6587], ["I", "9b", 0.022, 0.7262, 0.5847], ["I", "9b", 0.0548, 0.372, 0.3985]], "relaxed_in": "r²SCAN+U (U = 1 eV on uranium)", "starting_structure": "a calculated one from the Alexandria database"}, "values": {"magnetic_order": "ferromagnetic", "kind_of_order_is_decided_in_this_method": false, "net_moment_μB_per_formula_unit": 2.0, "magnetisation_T": 0.045, "site_moments_μB": {"U": 2.1, "I1": -0.03, "I2": -0.03}, "with_spin_orbit": {"sizes_of_spin_moments_μB": {"U": 1.99}, "net_spin_moment_μB_per_formula_unit": 1.92}, "without_it_on_the_same_k_points": {"sizes_of_spin_moments_μB": {"U": 2.1}, "net_spin_moment_μB_per_formula_unit": 2.0}, "list_of_orders": [{"order": "spins opposed in none of the U–U pairs at 8.57 Å and all at 9.48 Å", "energy_meV_per_magnetic_atom": -0.2}, {"order": "spins opposed in 2/3 of the U–U pairs at 8.57 Å and 1/3 at 9.48 Å", "energy_meV_per_magnetic_atom": -0.1}, {"order": "spins opposed in 2/3 of the U–U pairs at 8.57 Å and 2/3 at 9.48 Å", "energy_meV_per_magnetic_atom": -0.1}, {"order": "parallel spins", "energy_meV_per_magnetic_atom": 0}]}, "ground_state": {"method": "r²SCAN+U", "program": "dft", "energy_above_hull_meV_per_atom": 83}, "notes_on_the_results": {"notes": ["By their coarse meshes of k-points, the list's energies can be several meV off.", "The magnetic order is undecided, since the lowest states are too close to rank with confidence. One of them has opposed spins and no net moment, and the values are for another. The spins lie 8.6 Å or more apart and hardly couple, so they would be paramagnetic at all but the lowest temperatures.", "No state is clearly lower than this one, of those found from five collinear starts. The list's distances and energies, per U, are from rougher runs with fewer k-points, on the structure relaxed from parallel spins. With the full k-points, and relaxed only where that promised a gain, the best other state lies 0.2 meV per U lower. That is so slight that parallel spins are shown by convention. The gap depends on the order: in r²SCAN+U and on the same k-points, another state, with opposed spins and no net moment, has a gap that is 0.12 eV wider. The list leaves out the state without moments, which lies at +1298.", "The electrons with a U may settle in several states, and this is the lowest that a search found in this cell. A run that starts from free atoms' orbitals, with high parallel spins, ends instead in a metal. That lies 38 meV per atom above the lowest state that a search of the orbitals finds, with both on a starting guess that a learned potential had relaxed and DFT hadn't."]}}